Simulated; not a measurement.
{"formula": "HfSnBr6", "space_group": "P-31c", "property": "relaxed structure and formation energy", "method": {"name": "r²SCAN+rVV10", "program": "dft", "known_error": "On layered crystals in our tests, it missed measured formation enthalpies by 0.08 eV per atom and volumes by 1.9% on average. Its competing phases and elements may have used any of our builds. Put on one zero, their energies agreed within 0.13 meV per atom in nine of ten, but about one magnetic run in fifty ended in another state."}, "notes": ["A learned potential took the relaxation's first steps, and DFT finished it. No distortion of lower symmetry was looked for, except any that an order of spins or orbitals brings, so the crystal may be unstable against one.", "The values with spin–orbit coupling rest on a further run, with no atom moved. All the others leave it out.", "The hull is built from a list of measured and predicted phases of these elements, in the same method. Most of those were relaxed by a learned potential and then loosely by DFT, which in a few left the potential's cell as it was.", "In our tests the cohesive energies of 22 transition metals missed by 0.4 eV per atom on average, and a compound carries its elements' errors in proportion.", "Through its 6 Br, Hf shares edges with 3 Sn. Through its 6 Br, Sn shares edges with 3 Hf.", "The formation energy is relative to hcp Hf, grey Sn and solid Br₂.", "Our list of phases has no other structure of this formula, so none was compared.", "The gap of a halide in r²SCAN+rVV10 is typically 25 to 35% too narrow, by our tests.", "With spin–orbit coupling a gap in r²SCAN+rVV10 is usually too narrow, so it needn't be nearer the real one than the gap without."], "structure": {"cell": {"a": 7.094, "c": 12.248}, "sites": [["Hf", "2c", "1/3", "2/3", 0.25], ["Sn", "2a", 0, 0, 0.25], ["Br", "12i", 0.0317, 0.3686, 0.1255]], "relaxed_in": "r²SCAN+rVV10", "before_relaxation": {"source": "a guess, made by putting other elements into another crystal's structure, and relaxing or resizing it with learned potentials", "space_group": "P-31c", "cell": {"a": 7.177, "c": 12.846}, "sites": [["Hf", "2c", "1/3", "2/3", 0.25], ["Sn", "2a", 0, 0, 0.25], ["Br", "12i", 0.0385, 0.3707, 0.1303]]}}, "values": {"formation_energy_eV_per_atom": -1.299, "energy_above_hull_meV_per_atom": 0, "cohesive_energy_eV_per_atom": 3.68, "band_gap_eV": 2.82, "gap_is_direct": false, "least_direct_gap_eV": 2.85, "density_g_per_cm3": 4.83, "volume_Å3_per_atom": 33.36, "magnetic_order": "none", "formation_energy_with_spin_orbit_eV_per_atom": -1.291, "band_gap_with_spin_orbit_eV": 2.72, "least_direct_gap_with_spin_orbit_eV": 2.74, "dimensions_of_bonding": 2, "is_polar": false, "nearest_neighbours_Å": {"Hf–Br": 2.62, "Sn–Br": 2.94}, "neighbours": {"Hf": "6 Br at 2.62 Å [HfBr₆ octahedron]", "Sn": "6 Br at 2.94 Å [SnBr₆ octahedron, angles 79 to 95°]", "Br": "1 Hf at 2.62 Å and 1 Sn at 2.94 Å (Hf–Br–Sn 95°)"}, "lowest_mixture_of_other_formulas": [{"formula": "HfBr4", "space_group": "P2/c", "share_of_atoms": 0.625, "formation_energy_eV_per_atom": -1.57, "structure_is_by_analogy": true}, {"formula": "SnBr2", "space_group": "Pnma", "share_of_atoms": 0.375, "formation_energy_eV_per_atom": -0.832, "structure_is_from": "the Materials Project"}], "energy_above_that_mixture_meV_per_atom": -5}, "notes_on_the_results": {"notes": ["The strongest bonds, judged by their lengths, form layers, and the shortest contact between those is Br–Br at 3.74 Å.", "The relaxed crystal is itself among the listed phases, one built by analogy with a form of HfSnCl₆.", "No moments survive from a start with parallel spins.", "The band gap is indirect, from a point near k = (0.11, 0.06, 0) to a point near k = (0.17, 0.17, 0.42). At their nearest, the two edges' k-points lie 0.26 Å⁻¹ apart. The least direct gap lies at a point near k = (0.17, 0.11, 0.25). Here k is in the reciprocal axes of the conventional cell."]}, "run_times": {"relaxation_and_ground_state": ["The learned potential PET-MAD, first guess at the structure, which DFT may not use (16 atoms): 10 s on 4 vCPUs (Intel Xeon).", "r²SCAN+rVV10 single point, 2 runs (16 atoms): 8 s (18 k-points) and 15 s (32 k-points, spin-polarised) on 4 vCPUs (AMD EPYC).", "r²SCAN+rVV10 relaxation, 2 runs (16 atoms): 7 s (75 k-points, 2 steps) and 8 s (32 k-points, 6 steps) on 16 vCPUs (AMD EPYC).", "r²SCAN+rVV10 single point with band energies, 2 runs (16 atoms, 32 k-points): 6 s (bands at 26 k-points) and 7 s (bands at 36 k-points) on 16 vCPUs (AMD EPYC).", "r²SCAN+rVV10+SOC single point with band energies, 2 runs (16 atoms, 18 k-points): 10 s (bands at 11 k-points) and 15 s (with a search for the band edges over many further k-points) on 16 vCPUs (AMD EPYC).", "Together these used 16 vCPU-minutes."]}}